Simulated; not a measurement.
{"series": "Films of Pt2Al3 (space group P-3m1) with diffuse faces", "what_changes": "the face and the current's direction", "about": "These values are gathered from the members' own records, and the series may have further members that aren't given here. A pair of members is compared in the methods that have both. The methods disagree on it if two put it in opposite orders, each by more than any stated margin, and it's otherwise too close to tell if one is within that margin. Signs are counted likewise. A percentage is null where the mean size is within the margin. Agreement between methods doesn't show that they're right.", "quantities": [{"quantity": "the resistivity at 10 nm and 295 K, in µΩ cm", "methods_and_checks": ["Plane-wave PAW DFT, on perfect crystals, each at its functional's own 0 K lattice. Each film or square line is a flawless single crystal at 295 K, with the bulk's bands, and with walls that are assumed to scatter every electron diffusely. Grain boundaries, liners, surface states and confinement are left out, so the narrowest widths only show that model's limit. It's solved in the relaxation-time approximation, in which each state takes the transport time of the nearest patch of the Fermi surface in the bulk's full Boltzmann solution for scattering by phonons. A mean is over 192 evenly spread orientations, as for long grains in series. This model passed its lab check on elemental metals' films. With diffuse faces the main method differed from 16 measured rises in resistivity of thin single-crystal films, of 6 elemental metals and nearly all from one laboratory, by 39% on average (12 too low), where our limit for passing is 50%, and gave about half of the one magnet's. It differed from 12 less certain values by a factor of 1.5 on average. An earlier study of this model missed a stricter limit on more films. Lines are unchecked. No compound has a firm check. The indices count a conventional cell whose a, b and c are 4.21, 4.21 and 5.19 Å."], "members": [{"member": "(0001), with the current along [11-20]", "r²SCAN": 10.3, "PBEsol": 10.6, "RPBE": 11.5, "r²SCAN with spin–orbit coupling": 10.5}, {"member": "(0001), with the current at right angles to [11-20]", "r²SCAN": 10.3, "PBEsol": 10.6, "RPBE": 11.5, "r²SCAN with spin–orbit coupling": 10.5}, {"member": "(10-10), with the current along [-12-10]", "r²SCAN": 11.8, "PBEsol": 12.1, "RPBE": 13.1, "r²SCAN with spin–orbit coupling": 11.9}, {"member": "(10-10), with the current at right angles to [-12-10]", "r²SCAN": 21.3, "PBEsol": 20.6, "RPBE": 22.3, "r²SCAN with spin–orbit coupling": 25.8}, {"member": "(11-20), with the current along [0001]", "r²SCAN": 20.4, "PBEsol": 19.7, "RPBE": 21.4, "r²SCAN with spin–orbit coupling": 25.6}, {"member": "(11-20), with the current at right angles to [0001]", "r²SCAN": 11.6, "PBEsol": 11.7, "RPBE": 12.5, "r²SCAN with spin–orbit coupling": 12.8}, {"member": "(10-11), with the current along [-12-10]", "r²SCAN": 11.2, "PBEsol": 11.5, "RPBE": 12.4, "r²SCAN with spin–orbit coupling": 11.4}, {"member": "(10-11), with the current at right angles to [-12-10]", "r²SCAN": 21.1, "PBEsol": 21.0, "RPBE": 22.4, "r²SCAN with spin–orbit coupling": 22.5}], "agreement": {"margin": 0.2, "all methods": {"on_each_member's_sign": {"agree": 8, "disagree": 0}, "on_each_pair's_order": {"agree": 22, "disagree": 3, "too_close_to_tell": 3}}, "PBEsol against r²SCAN": {"on_each_member's_sign": {"agree": 8, "disagree": 0}, "on_each_pair's_order": {"agree": 24, "disagree": 0, "too_close_to_tell": 4}, "mean_difference": -0.025, "mean_absolute_difference_as_percent_of_the_mean_size": 2.4, "mean_absolute_difference_in_changes_between_members_as_percent_of_their_mean_size": 8.4}, "RPBE against r²SCAN": {"on_each_member's_sign": {"agree": 8, "disagree": 0}, "on_each_pair's_order": {"agree": 24, "disagree": 0, "too_close_to_tell": 4}, "mean_difference": 1.14, "mean_absolute_difference_as_percent_of_the_mean_size": 7.7, "mean_absolute_difference_in_changes_between_members_as_percent_of_their_mean_size": 3.1}, "r²SCAN with spin–orbit coupling against r²SCAN": {"on_each_member's_sign": {"agree": 8, "disagree": 0}, "on_each_pair's_order": {"agree": 23, "disagree": 1, "too_close_to_tell": 4}, "mean_difference": 1.63, "mean_absolute_difference_as_percent_of_the_mean_size": 11.0, "mean_absolute_difference_in_changes_between_members_as_percent_of_their_mean_size": 38.9}}}]}